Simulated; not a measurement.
{"formula": "AgIn", "space_group": "Pmmn", "property": "electric field gradients and quadrupole couplings", "method": {"name": "r²SCAN", "program": "dft", "known_error": "In our tests on 74 crystals, 83 quadrupole couplings of various elements lay typically 10% from the measured ones, and within 25% four times in five, though small ones can be far off."}, "notes": ["The gradients are for atoms at rest. Vzz is the tensor's principal value of largest size. A coupling is the size of eQVzz/h, for the isotope's tabulated quadrupole moment Q (Stone, IAEA, INDC(NDS)-0833, 2021).", "Spin–orbit coupling is left out, which can move the gradients at and beside In. In our tests it moved some heavy elements' by next to nothing, and Bi's in Bi₂Se₃ by over half."], "caution": "Some of these results are doubtful; see the notes after them.", "structure": {"origin_choice": 2, "cell": {"a": 3.132, "b": 5.21, "c": 5.044}, "sites": [["Ag", "2a", 0.25, 0.25, 0.1016], ["In", "2b", 0.25, 0.75, 0.3897]], "relaxed_in": "r²SCAN", "starting_structure": "a calculated one from the Alexandria database"}, "values": {"sites": {"Ag": {"Vzz_1e21_V_per_m2": -1.59, "asymmetry": 0.65}, "In": {"Vzz_1e21_V_per_m2": -7.63, "asymmetry": 0.4, "Vzz_axis": "along c", "isotope": "115In", "quadrupole_coupling_size_MHz": 143, "highest_NQR_line_MHz": 23.4}}}, "ground_state": {"method": "r²SCAN", "program": "dft", "energy_above_hull_meV_per_atom": 62, "magnetic_order": "none"}, "notes_on_the_results": {"notes": ["By Löwdin's projections, In's p orbital along the axis of Vzz holds 0.91 electrons, and the two across it 0.67 each on average. These counts move charge from anions to cations, so they compare only between sites with like neighbours, and to about 0.03 electron. In our tests such counts followed large changes of a gradient, but not always those of about 10%.", "At Ag, a coarser mesh of k-points may change the gradient by up to a quarter, or by 0.04 × 10²¹ V/m² where it is small.", "The remaining notes are on the crystal's structure and ground state.", "Another structure of this formula, one from Alexandria in space group Pnma, lies 26 meV per atom below the crystal."]}, "run_times": {"this_property": ["r²SCAN single point with electric field gradients, 2 runs (4 atoms): 7 s (4,752 k-points) and 28 s (12,000 k-points) on 16 vCPUs.", "r²SCAN single point (4 atoms, 2,430 k-points): 39 s on 4 vCPUs (Intel Xeon).", "Together these used 12 vCPU-minutes."]}}